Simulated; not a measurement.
{"formula": "Zr4Ta2Ge3C3", "space_group": "C2/c", "property": "orbital make-up of the electronic states", "method": {"name": "r²SCAN, with Löwdin's projections of the states", "program": "our DFT code", "known_error": "In our tests on 61 crystals, our DFT code and VASP agreed within 0.05 eV on a centre and 1 point on a share nine times in ten, but another choice of orbitals often changes a share by 10 to 60% of itself, and typically moves a centre by 0.1 eV, or by 0.3 for an early metal's d and 0.7 for a metal's p."}, "notes": ["Our DFT code projects the states on free atoms' orbitals, made orthogonal by Löwdin's method, and our own script averages over energy, so counts and shares are approximate.", "A shell's centre is the mean energy of the middle 80% of its filled states, over all its element's atoms, and its marks are the means around their 10% and 90% points. Its count includes its share of the bonds, so a formally empty shell has one too.", "Energies are from the Fermi level, and states are counted down to −17 eV. A shell may have gaps between its marks, so its centre is a mean and needn't be a level. Weight in a distant band can pull a mark far out, and the centre too.", "Densities of states are of both spins, and are converged to about 5%, except beside narrow peaks and in dips. Those at the Fermi level are averaged over about 0.1 eV, so beside a steep edge they take in its tail.", "The rest of the states lies in shells that aren't named, such as most elements' outer s, or in no orbital, as between the atoms. Most metals' empty p shells aren't projected on, so their neighbours' counts and shares take in part of that weight.", "These states are calculated without spin–orbit coupling, which would split Ta 5d."], "structure": {"cell": {"a": 9.829, "b": 5.676, "c": 13.833, "beta": 103.85}, "sites": [["Zr", "8f", 0.1165, 0.079, 0.098], ["Zr", "8f", 0.2147, 0.0855, 0.4021], ["Ta", "8f", 0.0577, 0.4141, 0.9162], ["Ge", "4e", 0, 0.8756, 0.25], ["Ge", "8f", 0.1447, 0.4397, 0.249], ["C", "4c", 0.25, 0.25, 0], ["C", "8f", 0.0812, 0.2557, 0.5]], "relaxed_in": "r²SCAN", "starting_structure": "a calculated one from the Open Quantum Materials Database"}, "values": {"filled_shells": {"Zr 4d": {"electrons_per_atom": 3.0, "centre_eV": -3.13, "lower_mark_eV": null, "upper_mark_eV": -0.6}, "Ta 5d": {"electrons_per_atom": 3.9, "centre_eV": null, "lower_mark_eV": null, "upper_mark_eV": -0.7}, "Ge 4s": {"electrons_per_atom": 1.4, "centre_eV": -8.96, "lower_mark_eV": -11.1, "upper_mark_eV": -5.2}, "Ge 4p": {"electrons_per_atom": 2.8, "centre_eV": -3.27, "lower_mark_eV": -6.9, "upper_mark_eV": -1.3}, "C 2p": {"electrons_per_atom": 3.3, "centre_eV": -4.08, "lower_mark_eV": -5.6, "upper_mark_eV": -2.7}}, "states_at_the_fermi_level_per_eV_per_atom": 0.39, "mean_states_per_eV_per_atom_in_ranges_from_the_fermi_level": {"−1.5 to 0 eV": 0.32, "−0.3 to 0 eV": 0.38, "0 to 0.3 eV": 0.4, "0 to 1.5 eV": 0.45}, "shares_at_the_fermi_level_percent": {"Zr 4d": 45, "Ta 5d": 25, "Ge 4p": 19, "C 2p": 5, "Ge 4s": 2, "the rest": 4}, "states_at_the_fermi_level_per_eV_per_atom_of_its_element": {"Zr 4d": 0.53, "Ta 5d": 0.59, "Ge 4s": 0.03, "Ge 4p": 0.29, "C 2p": 0.074}}, "ground_state": {"method": "r²SCAN", "program": "our DFT code", "energy_above_hull_meV_per_atom": 45, "magnetic_order": "none"}, "notes_on_the_results": {"notes": ["Part of Ta 5d lies far down, among the s bands, which pull its lower mark down to −8.6 eV, and can pull its centre too, which comes out at −3.50 eV, so neither is given as a value.", "Part of Zr 4d lies far down, among the s bands, which pull its lower mark down to −8.3 eV, so that isn't given as a value.", "Within 1.5 eV of the Fermi level the density of states, per eV and atom and averaged over about 0.1 eV, is highest (0.53) at +0.55 eV. Within 1.5 eV of the Fermi level it is lowest (0.27) at −1.20 eV."]}, "run_times": {"this_property": ["Our DFT code, r²SCAN single point with density of states (24 atoms, 8×8×8 k-mesh, 14×14×14 k-mesh for the density of states): 5.1 min on 16 vCPUs (AMD EPYC)."]}}